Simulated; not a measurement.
{"formula": "CuTcCl6", "space_group": "C2/m", "property": "magnetic ordering temperature, exchange couplings and magnons", "method": {"name": "r²SCAN+U+rVV10 (U = 3 eV on Cu) fit to collinear orders' energies, with a classical Monte Carlo", "program": "The DFT code and UppASD 6.0.2", "known_error": "Our tests had too few crystals with such spins to give its error."}, "notes": ["These values belong to the calculated collinear order, which may well not be the real one, and another order would have others.", "The couplings are from the energies of collinear orders, with the relaxed crystal held. 21 runs were made, in cells of up to 32 atoms. The k-meshes have 36 to 96 points.", "Without a U, this fit gave KCuF₃ five times its measured temperature, so with spins on Cu its temperatures may be far too high.", "The model leaves out anisotropy, which can hold a collinear order against a small gain.", "The Curie–Weiss temperature is much rougher than an ordering temperature, and can have the wrong sign where couplings compete.", "A coupling's neighbours are the number of such pairs that an atom of its first site has, on average.", "With a U the couplings and magnons may still be too strong. Classical spins order too low, which can hide that in the temperature.", "The remaining notes are on the crystal's structure and ground state.", "A non-collinear magnetic order, of which none was calculated, may be lower.", "r²SCAN+U+rVV10 can choose the wrong magnetic order, or give one to a crystal that really has none."], "caution": "Some of these results are doubtful; see the notes after them.", "structure": {"cell": {"a": 6.145, "b": 10.411, "c": 6.159, "beta": 112.97}, "sites": [["Cu", "2a", 0, 0, 0], ["Tc", "2d", 0, 0.5, 0.5], ["Cl", "4i", 0.2754, 0, 0.7265], ["Cl", "8j", 0.2402, 0.1549, 0.2425]], "relaxed_in": "r²SCAN+U+rVV10 (U = 3 eV on Cu)", "starting_structure": "a calculated one from the Alexandria database"}, "values": {"neel_temperature_K": null, "mean_field_temperature_K": null, "curie_weiss_temperature_K": -47, "model_keeps_the_order": false, "magnon_bandwidth_meV": null, "mean_spins_with_what_they_induce_μB": {"Cu": 1.0, "Tc": 3.0}, "chief_couplings": [{"pair": "Cu–Tc", "distance_Å": 3.4, "neighbours": 2, "spins": "parallel", "J_meV": 7.27}, {"pair": "Cu–Tc", "distance_Å": 5.13, "neighbours": 2, "spins": "opposed", "J_meV": -0.32}, {"pair": "Cu–Tc", "distance_Å": 6.05, "neighbours": 4, "spins": "half opposed", "J_meV": -1.29}, {"pair": "Tc–Tc", "distance_Å": 6.04, "neighbours": 4, "spins": "half opposed", "J_meV": -0.14}, {"pair": "Tc–Tc", "distance_Å": 6.15, "neighbours": 2, "spins": "opposed", "J_meV": -2.64}, {"pair": "Tc–Tc", "distance_Å": 6.15, "neighbours": 2, "spins": "opposed", "J_meV": -2.57}, {"pair": "Tc–Tc", "distance_Å": 6.79, "neighbours": 2, "spins": "parallel", "J_meV": -3.79}, {"pair": "Cu–Cu", "distance_Å": 6.79, "neighbours": 2, "spins": "parallel", "J_meV": -3.78}]}, "ground_state": {"method": "r²SCAN+U+rVV10", "program": "dft", "energy_above_hull_meV_per_atom": 26, "magnetic_order": "antiferromagnetic"}, "notes_on_the_results": {"notes": ["They are fitted to E = −Σ J e·e over pairs of unit vectors, so a positive J favours parallel spins. There are 11 couplings, out to 6.8 Å, which take in those of longer bonds. Of the couplings, 3 are too small to tell from none, and taken as none. The fit misses the energies by 0.06 meV per spin, where those energies span 22 meV per spin.", "All of one atom's couplings add up to: Cu +7.62, Tc +18.0 meV. In such a sum each counts as positive where it favours this order. In the model, parallel spins lie 8.5 meV per spin above this order, with the structure held.", "Cooled in UppASD, the model ends in a spiral or canted state, 2.3 meV per spin below this order. That gain is 26.7% of the cooled state's energy. In that state the Cu–Tc pairs at 3.40 Å that are parallel in this order have a mean cosine of +0.59, and the Tc–Tc pairs at 6.79 Å that are parallel in this order have a mean cosine of −0.31.", "In a classical Monte Carlo (UppASD) the cooled state orders at 34 K, against 68 K in mean field. Since that state isn't the collinear order that was calculated, neither of its temperatures is given as a value.", "With the same couplings, quantum spins that all had one S would have mean-field and Curie–Weiss temperatures (S + 1)/S times as large as these classical ones. But the model's moments differ in size, and if the real spins do too, no such factor holds.", "The remaining notes are on the crystal's structure and ground state.", "The crystal has moments on Tc, which has no U, and in our tests on such compounds the gap in r²SCAN+U+rVV10 was typically a third of HSE06's."]}, "run_times": {"this_property": ["r²SCAN+U+rVV10 single point, 19 runs (spin-polarised): from 7 s (16 atoms, 60 k-points) to 39 s (32 atoms, 36 k-points) on 16 vCPUs, summing to 5.8 min.", "r²SCAN+U+rVV10 single point, 2 runs (8 atoms, 96 k-points, spin-polarised): 8 s each on 4 vCPUs (AMD EPYC).", "UppASD, classical Heisenberg Monte Carlo temperature scan with the model's ground state (4 spins and 28 couplings per cell, supercells of some thousands of spins): 1.8 min on 16 vCPUs (AMD EPYC).", "Together these used 2.0 vCPU-hours."]}}